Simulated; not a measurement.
{"formula": "CeRhPb", "space_group": "P-62m", "property": "Bader charges", "method": {"name": "r²SCAN, with Bader's analysis of the density", "program": "our DFT code", "known_error": "In our tests on over 100 crystals, our DFT code's and VASP's mean charges of an element differed by 0.01 e in the median, and by about 0.3 e at most, in perchlorates, where our DFT code's match a calculation with all the electrons."}, "notes": ["Sites are numbered by element in the order of the structure's list, and are given only where an element's atoms differ by 0.05 e or more.", "A Bader charge is not an oxidation state: in a salt it's usually smaller, and in an alloy it also counts how the atoms share the space.", "Our own script averages the atoms' charges, and gives any maximum of the density on a bond between two like atoms of a non-metal or metalloid to those atoms.", "Electrons between the atoms, as in an electride, count as an atom's unless the density has a maximum there.", "The values leave out spin–orbit coupling.", "The remaining notes are on the crystal's structure and ground state.", "r²SCAN leaves the 4f electron of trivalent Ce at the Fermi level, which can make an insulator a metal. A partly filled 4f shell has several states in r²SCAN, and a calculation can end in one that is up to 0.1 eV per atom above the lowest.", "r²SCAN can give a metal moments that are too large, or that the real one lacks, and can choose the wrong order."], "caution": "The crystal's structure or ground state is in some doubt; see the notes after the results.", "structure": {"cell": {"a": 7.748, "c": 3.991}, "sites": [["Ce", "3f", 0.411, 0, 0], ["Rh", "1a", 0, 0, 0], ["Rh", "2d", "1/3", "2/3", 0.5], ["Pb", "3g", 0.7417, 0, 0.5]], "relaxed_in": "r²SCAN", "starting_structure": "a calculated one from the Materials Project"}, "values": {"mean_charges_e": {"Ce": 1.41, "Rh": -1.1, "Pb": -0.31}, "charges_of_unlike_sites_e": {"Rh1": -0.85, "Rh2": -1.23}, "mean_basin_volumes_Å3": {"Ce": 20.9, "Rh": 22.9, "Pb": 25.3}}, "ground_state": {"method": "r²SCAN", "program": "our DFT code", "energy_above_hull_meV_per_atom": 0, "magnetic_order": "antiferromagnetic", "kind_of_order_is_decided_in_this_method": false}, "notes_on_the_results": {"notes": ["The remaining notes are on the crystal's structure and ground state.", "Learned potentials relaxed some other structures of this formula and put them higher, and DFT didn't calculate them, so one may still be lower.", "The magnetic order is undecided, since the lowest states are too close to rank with confidence."]}, "run_times": {"this_property": ["Our DFT code, r²SCAN single point with Bader charges (18 atoms, 312 k-points, spin-polarised): 8.7 min on 16 vCPUs (AMD EPYC)."]}}